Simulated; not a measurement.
{"film": "amorphous TiO₂", "guest": "Be", "charge": "+2", "method": "Plane-wave PAW DFT in our DFT code, at Γ, in fixed periodic cells with one added atom of the guest. Many starts were proposed by a learned potential, and r²SCAN found every structure here, with a cutoff of 330 eV, coarse grids and a held total spin. Energies are single points at those structures, with a free spin and the program's search for lower electronic states, in r²SCAN, r²SCAN+rVV10 and PBEsol at 570 eV, and in HSE06 and DD-PBE0 at 510 eV. (The cutoffs are smooth, and the program's warnings quote their upper ends, 10% higher.) Another method may prefer another site, spin or path than r²SCAN's. DD-PBE0 is PBE0 with 1/ε∞ of exact exchange, here 0.18. A full shell with a wide gap was tested for a magnetic state only in r²SCAN. There is no spin–orbit coupling, and no thermal or zero-point term. A cell's highest filled and lowest empty Kohn–Sham levels are given where they lie at the guest, shifted for its images, which can put them outside the gap.", "cells": "The film is modelled by 6 periodic cells, with no surface, which were chosen from 8 for a low energy and a wide gap. First the learned potential PET-MAD-S 1.6 quenched them from the melt at a median rate of about 50 K/ps, with springs to keep hot anions from pairing. r²SCAN, in an earlier build of our DFT code, then aged each by keeping whichever of over 100 local disturbances lowered it, and r²SCAN+rVV10 relaxed it to zero stress. This record uses 3 of them.", "check_against_measurements": "This film and charge haven't been checked. In the method's main check, which it missed, singly charged ions' barriers in SiO₂ and As₂Se₃ were about a quarter too low. Six looser comparisons were from 56% too low to 31% too high, and four disputed or doubtful measurements were missed by factors of 2 to 9.", "known_errors": "Cells' barriers scatter by a median 21% of their mean. A missed chain leaves a barrier too high, and a missed site too low. Searched twice as hard from another seed, 11 barriers under 2.8 eV moved by a mean of 7% (37% at worst). Higher ones are usually too high: 11 moved by a mean of 12% (39% at worst), mostly downwards. The RPA, at r²SCAN's structures, differed from 113 full shells' barriers by a mean of 4%, and VASP's r²SCAN from 14 barriers by 1%. In cells four times as large, 9 barriers at charge +1 moved by a mean of 1.4%, and 3 other saddles weren't found again. Real films have rarer and deeper traps, and other defects, than a few small cells do.", "film_alone": {"atoms_in_a_cell": {"O": 72, "Ti": 36}, "density_g_per_cm3": 3.83, "r²SCAN_permittivity_at_Γ_as_a_median_of_three_cells": {"static": 33.0, "optical": 5.44}, "gap_at_Γ_eV": {"r²SCAN": 3.01, "r²SCAN+rVV10": 3.01, "PBEsol": 2.63, "HSE06": 4.2, "DD-PBE0": 4.3}}, "definitions": "A cell's barrier is the highest top on the lowest chain of hops found that takes the guest from its lowest site to a site at least 10 Å away, and counts from the lowest site. The search, in r²SCAN, pulled the guest from the low sites in many directions, ran elastic bands between some of them, converged the saddles that mattered, and relaxed to both sides of each. The other methods were run only at the first site and r²SCAN's one or two highest tops, so they can miss their own highest. It's that atom's own barrier, with no field and no other defect. The charge is the whole cell's, and the barrier has no correction for its images. The film's strain energy is that of its atoms as they stand, with the guest taken away, over the untouched film. Its lasting change compares the last site with the first, each emptied and relaxed. Two of the film's atoms count as bonded up to 0.33 Å over their covalent radii's sum, unless both are Si, Ge, B or P and they share two or more N, O or C neighbours. A bond is listed as broken or made only if their distance also changes by over 0.5 Å, and a metal's contacts with metals, Si or Ge aren't listed.", "this_charge's_mean_energy_over_the_stablest_at_mid-gap_eV": {"r²SCAN": 0.0, "HSE06": 0.0}, "mean_barrier_eV": {"r²SCAN": 1.84, "r²SCAN+rVV10": 1.82, "PBEsol": 1.73, "HSE06": 1.98, "DD-PBE0": 1.91}, "methods_spread_percent_of_r²SCAN's": 14, "methods_agree_on_the_cells'_order": true, "rates": {"about": "log₁₀ of the rate a second of such a move, from each method's mean barrier, with an assumed prefactor of 10¹³ a second, no field, and the film and the charge unchanged. An error of 0.2 eV is 1.5 powers of ten at 400 °C.", "100 °C": {"r²SCAN": -11.9, "r²SCAN+rVV10": -11.6, "PBEsol": -10.4, "HSE06": -13.7, "DD-PBE0": -12.8, "r²SCAN's_slowest_and_fastest_cells": [-16.1, -5.6]}, "400 °C": {"r²SCAN": -0.8, "r²SCAN+rVV10": -0.6, "PBEsol": 0.0, "HSE06": -1.8, "DD-PBE0": -1.3, "r²SCAN's_slowest_and_fastest_cells": [-3.1, 2.7]}}, "by_cell": {"cell 1": {"search": "152 pulls and 13 bands met 112 sites and 13 converged saddles, in 6,116 force calls, of which the last 4,171 gained little or nothing.", "barrier_eV": {"r²SCAN": 2.15, "r²SCAN+rVV10": 2.14, "PBEsol": 1.99, "HSE06": 2.24, "DD-PBE0": 2.19}, "r²SCAN": {"lowest_site": {"film's_bonds_changed": "none", "neighbours_Å": "O 1.58, O 1.65, O 1.65, O 1.69", "guest's_Bader_charge_e": 1.76, "cell's_moment_μB": 0, "film's_strain_energy_eV": 2.43, "atoms_within_3.6_Å_of_the_guest_xyz": "O 0.66 -1.38 -0.40; O -0.53 0.79 -1.35; O -1.30 0.51 0.88; O 1.24 0.98 0.61; Ti 0.19 2.57 0.34; Ti -2.21 1.39 -0.91; Ti 2.71 -0.34 0.69; O 1.74 -1.54 1.97; Ti 0.44 -2.30 -2.01; Ti 0.86 1.29 -2.69; O 2.39 0.88 -1.86; O 0.73 -0.67 -3.01; Ti -1.98 0.07 2.51; O -1.38 -2.64 -1.31; O -0.84 -1.23 3.00; O -1.61 2.98 -0.15; O 0.68 2.93 -1.59; Ti 1.68 -3.02 0.70"}, "highest_top": {"distance_from_the_lowest_site_Å": 6.0, "film's_bonds_changed_since_then": {"broken": {"Ti–O": 1}, "made": {"Ti–O": 2}}, "neighbours_Å": "O 1.55, O 1.57, O 1.58, O 2.15", "guest's_Bader_charge_e": 1.75, "cell's_moment_μB": 0, "film's_strain_energy_eV": 3.01, "atoms_within_3.6_Å_of_the_guest_xyz": "O -1.02 -0.47 -1.06; O 0.14 -0.66 1.42; O -0.10 1.56 0.26; O 1.75 -1.18 -0.41; Ti 0.72 1.11 2.01; Ti -1.24 1.47 -1.46; Ti 0.44 -2.35 0.72; O 0.54 1.22 -2.19; O 2.39 0.73 1.16; O 0.29 -2.83 -1.19; O -2.74 1.42 -0.35; Ti -1.35 -2.15 -1.86; O -1.36 -2.88 0.93; Ti 3.38 -0.19 -0.23; O -0.78 1.25 3.19"}, "hops": [{"top_eV": 1.51, "neighbours_at_the_top_Å": "O 1.54, O 1.63, O 1.68, O 2.05, O 2.17", "next_site_eV": 0.05, "neighbours_there_Å": "O 1.61, O 1.61, O 1.66, O 1.67", "guest_moves_Å": 4.3, "film's_largest_move_Å": 0.5, "lesser_sites_passed": 4}, {"top_eV": 0.96, "neighbours_at_the_top_Å": "O 1.56, O 1.57, O 1.74, O 2.17", "next_site_eV": 0.68, "neighbours_there_Å": "O 1.53, O 1.53, O 1.59", "guest_moves_Å": 1.7, "film's_largest_move_Å": 0.3}, {"top_eV": 1.52, "top_is": "the highest point of a pull or a band, as no saddle converged", "neighbours_at_the_top_Å": "O 1.53, O 1.56, O 1.77, O 2.19", "next_site_eV": 0.71, "neighbours_there_Å": "O 1.62, O 1.64, O 1.66, O 1.79", "guest_moves_Å": 0.6, "film's_largest_move_Å": 0.4}, {"top_eV": 1.93, "neighbours_at_the_top_Å": "O 1.54, O 1.62, O 1.62", "next_site_eV": 1.68, "neighbours_there_Å": "O 1.57, O 1.61, O 1.62, O 1.89", "guest_moves_Å": 2.1, "film's_largest_move_Å": 0.6}, {"top_eV": 2.15, "neighbours_at_the_top_Å": "O 1.55, O 1.57, O 1.58, O 2.15", "next_site_eV": 0.8, "neighbours_there_Å": "O 1.62, O 1.65, O 1.66, O 1.71", "guest_moves_Å": 2.8, "film's_largest_move_Å": 0.7, "lesser_sites_passed": 1}, {"top_eV": 1.96, "neighbours_at_the_top_Å": "O 1.50, O 1.50", "next_site_eV": 1.42, "neighbours_there_Å": "O 1.58, O 1.61, O 1.71, O 1.74", "guest_moves_Å": 4.1, "film's_largest_move_Å": 1.5, "lesser_sites_passed": 1}], "film's_bonds_changed_at_the_end": {"broken": {"Ti–O": 2}}, "lasting_change_in_the_film_eV": 0.0}}, "cell 2": {"search": "3 paths that a learned potential proposed, 207 pulls and 16 bands met 116 sites and 21 converged saddles, in 7,327 force calls, of which the last 3,727 gained little or nothing.", "barrier_eV": {"r²SCAN": 1.98, "r²SCAN+rVV10": 1.99, "PBEsol": 1.87, "HSE06": 1.99, "DD-PBE0": 1.94}, "r²SCAN": {"lowest_site": {"film's_bonds_changed": {"broken": {"Ti–O": 2}, "made": {"Ti–O": 1}}, "neighbours_Å": "O 1.58, O 1.63, O 1.68, O 1.68", "guest's_Bader_charge_e": 1.76, "cell's_moment_μB": 0, "film's_strain_energy_eV": 2.42, "atoms_within_3.6_Å_of_the_guest_xyz": "O 1.26 -0.90 -0.32; O -0.06 -0.20 1.61; O -1.47 -0.35 -0.74; O 0.22 1.46 -0.81; Ti -1.74 1.71 -0.88; Ti 1.40 -1.79 1.36; O 0.24 -0.20 -2.80; O -2.57 1.10 0.81; Ti -1.43 -1.21 -2.51; Ti 1.17 1.61 -2.44; Ti 2.25 -1.28 -1.82; O 0.15 -3.04 1.13; Ti -0.96 0.50 3.07; Ti -3.17 -0.77 0.34; O -2.33 -2.35 0.94; O -1.11 -2.82 -1.77; O 2.76 0.45 -2.24"}, "highest_top": {"distance_from_the_lowest_site_Å": 1.9, "film's_bonds_changed_since_then": {"broken": {"Ti–O": 2}, "made": {"Ti–O": 1}}, "neighbours_Å": "O 1.52, O 1.53, O 1.64, O 2.06", "guest's_Bader_charge_e": 1.75, "cell's_moment_μB": 0, "film's_strain_energy_eV": 3.59, "atoms_within_3.6_Å_of_the_guest_xyz": "O 1.16 -0.24 -0.95; O -0.98 -1.04 0.53; O 0.63 1.35 0.70; O -1.53 1.18 -0.71; Ti -1.17 1.88 0.96; Ti 1.90 1.65 -0.69; O 2.00 -0.89 1.58; Ti -1.48 -2.17 -0.95; O -0.25 -1.72 -2.29; Ti 2.83 -1.14 0.02; O -1.87 0.91 2.35; Ti -2.49 -0.93 1.97; Ti 1.62 -0.81 -2.76; O -2.90 -1.06 -1.27; O 0.71 2.77 -1.75; O 3.50 0.50 -0.43"}, "hops": [{"top_eV": 1.98, "neighbours_at_the_top_Å": "O 1.52, O 1.53, O 1.64, O 2.06", "next_site_eV": 1.15, "neighbours_there_Å": "O 1.57, O 1.63, O 1.68, O 1.69", "guest_moves_Å": 2.8, "film's_largest_move_Å": 1.4, "lesser_sites_passed": 3}, {"top_eV": 1.96, "neighbours_at_the_top_Å": "O 1.54, O 1.61, O 1.64", "next_site_eV": 0.6, "neighbours_there_Å": "O 1.57, O 1.64, O 1.66, O 1.66", "guest_moves_Å": 2.8, "film's_largest_move_Å": 1.5, "lesser_sites_passed": 1}, {"top_eV": 1.11, "neighbours_at_the_top_Å": "O 1.60, O 1.65, O 1.71, O 1.99", "next_site_eV": 0.82, "neighbours_there_Å": "O 1.67, O 1.70, O 1.74, O 1.76", "guest_moves_Å": 1.7, "film's_largest_move_Å": 0.8, "lesser_sites_passed": 1}, {"top_eV": 1.32, "neighbours_at_the_top_Å": "O 1.68, O 1.74, O 1.79, O 1.99", "next_site_eV": 0.81, "neighbours_there_Å": "O 1.52, O 1.56, O 1.60", "guest_moves_Å": 1.5, "film's_largest_move_Å": 0.8, "lesser_sites_passed": 1}, {"top_eV": 1.43, "neighbours_at_the_top_Å": "O 1.47, O 1.50", "next_site_eV": 0.61, "neighbours_there_Å": "O 1.49, O 1.50, O 1.56", "guest_moves_Å": 1.5, "film's_largest_move_Å": 0.4}, {"top_eV": 1.28, "neighbours_at_the_top_Å": "O 1.54, O 1.58, O 1.58", "next_site_eV": 0.85, "neighbours_there_Å": "O 1.59, O 1.61, O 1.69, O 1.74", "guest_moves_Å": 1.2, "film's_largest_move_Å": 1.3}], "film's_bonds_changed_at_the_end": {"broken": {"Ti–O": 3}, "made": {"Ti–O": 3}}, "lasting_change_in_the_film_eV": -0.07}}, "cell 3": {"search": "392 pulls and 16 bands met 127 sites and 31 converged saddles, in 9,509 force calls, of which the last 3,999 gained little or nothing.", "barrier_eV": {"r²SCAN": 1.38, "r²SCAN+rVV10": 1.32, "PBEsol": 1.35, "HSE06": 1.72, "DD-PBE0": 1.6}, "r²SCAN": {"lowest_site": {"film's_bonds_changed": {"broken": {"Ti–O": 1}, "made": {"Ti–O": 1}}, "neighbours_Å": "O 1.60, O 1.62, O 1.68, O 1.68", "guest's_Bader_charge_e": 1.76, "cell's_moment_μB": 0, "film's_strain_energy_eV": 2.3, "atoms_within_3.6_Å_of_the_guest_xyz": "O 1.17 0.59 0.91; O -0.75 -1.37 0.47; O 0.63 -0.23 -1.54; O -1.37 0.85 -0.45; Ti -2.41 -1.01 -0.47; O -1.24 0.73 2.45; Ti 0.57 1.02 2.60; Ti -1.23 0.99 -2.42; Ti 2.27 0.82 -1.64; O 1.83 -2.15 1.13; Ti 0.22 -2.87 1.09; O -2.02 -0.78 -2.33; O -0.38 3.11 0.90; O 1.75 2.49 -1.23; Ti 1.22 -1.76 -2.53; Ti -1.91 2.81 -0.01"}, "highest_top": {"distance_from_the_lowest_site_Å": 7.7, "film's_bonds_changed_since_then": {"broken": {"Ti–O": 2}, "made": {"Ti–O": 8}}, "neighbours_Å": "O 1.49, O 1.56, O 1.61", "guest's_Bader_charge_e": 1.76, "cell's_moment_μB": 0, "film's_strain_energy_eV": 2.74, "atoms_within_3.6_Å_of_the_guest_xyz": "O 1.28 0.67 0.36; O -0.01 -1.50 -0.40; O -1.28 0.82 -0.55; O -0.68 0.97 2.09; Ti -1.95 -1.27 -0.92; O -2.33 -1.00 0.94; Ti -2.19 1.26 1.19; Ti 1.33 2.56 0.33; O -1.03 -0.99 -2.54; Ti 2.63 -0.41 1.25; O 1.82 -2.02 1.23; O 1.69 0.12 -2.55; Ti 0.87 -1.48 -2.62; O 0.56 2.73 -1.53; Ti -1.26 2.30 -1.95; Ti 0.41 -3.34 0.23; O -0.20 3.29 0.86; O -0.88 -3.10 1.60"}, "hops": [{"top_eV": 0.82, "neighbours_at_the_top_Å": "O 1.53, O 1.59, O 1.61, O 2.14", "next_site_eV": 0.25, "neighbours_there_Å": "O 1.59, O 1.62, O 1.64, O 1.66", "guest_moves_Å": 2.8, "film's_largest_move_Å": 1.0, "lesser_sites_passed": 3}, {"top_eV": 0.9, "neighbours_at_the_top_Å": "O 1.62, O 1.62, O 1.63, O 1.66", "next_site_eV": 0.5, "neighbours_there_Å": "O 1.59, O 1.61, O 1.64, O 1.69", "guest_moves_Å": 0.1, "film's_largest_move_Å": 1.6}, {"top_eV": 1.19, "neighbours_at_the_top_Å": "O 1.56, O 1.60, O 1.65, O 2.17", "next_site_eV": 0.57, "neighbours_there_Å": "O 1.52, O 1.53, O 1.58", "guest_moves_Å": 2.0, "film's_largest_move_Å": 0.9, "lesser_sites_passed": 1}, {"top_eV": 1.21, "neighbours_at_the_top_Å": "O 1.54, O 1.58, O 1.62, O 2.05, O 2.21", "next_site_eV": 0.29, "neighbours_there_Å": "O 1.59, O 1.62, O 1.64, O 1.65", "guest_moves_Å": 4.1, "film's_largest_move_Å": 1.4, "lesser_sites_passed": 9}, {"top_eV": 1.38, "neighbours_at_the_top_Å": "O 1.49, O 1.56, O 1.61", "next_site_eV": 0.4, "neighbours_there_Å": "O 1.59, O 1.65, O 1.67, O 1.75", "guest_moves_Å": 3.1, "film's_largest_move_Å": 1.0, "lesser_sites_passed": 5}, {"top_eV": 1.31, "neighbours_at_the_top_Å": "O 1.60, O 1.67, O 1.69, O 2.05", "next_site_eV": 0.96, "neighbours_there_Å": "O 1.60, O 1.65, O 1.66, O 1.70", "guest_moves_Å": 2.0, "film's_largest_move_Å": 0.8, "lesser_sites_passed": 2}], "film's_bonds_changed_at_the_end": {"broken": {"Ti–O": 1}, "made": {"Ti–O": 2}}, "lasting_change_in_the_film_eV": -0.1}}}, "run_times": ["further relaxations at one charge, in r²SCAN at the searches' cutoff, in our DFT code, 3 runs (109 atoms): 70 to 91 s each on one H100.", "a stretch of the search for hops, in r²SCAN at the searches' cutoff, in our DFT code, 4 runs (109 atoms): 393 to 996 s each on one H100.", "bands that could complete a lower chain, in r²SCAN at the searches' cutoff, in our DFT code, 3 runs (109 atoms): 26 to 40 s each on one H100.", "single points in r²SCAN, with the search for lower states, in our DFT code, 11 runs (108 to 109 atoms): 174 to 621 s each on 8 vCPUs (AMD EPYC 9755).", "single points in r²SCAN, then r²SCAN+rVV10, then PBEsol, with the search for lower states, in our DFT code, 9 runs (109 atoms): 154 to 307 s each on 8 vCPUs (AMD EPYC 9755).", "single points in HSE06, then DD-PBE0, with the search for lower states, in our DFT code, 9 runs (109 atoms): 15 to 26 s each on one H100.", "relaxations of the film with the guest taken out, in r²SCAN at the searches' cutoff, in our DFT code, 3 runs (108 atoms): 194 to 419 s each on 4 vCPUs (AMD EPYC 9755).", "searches for saddles and their ends with a learned potential, and not DFT, 2 runs (109 atoms): 505 to 553 s each on one shared H100.", "saddles from proposed paths, in r²SCAN at the searches' cutoff, in our DFT code (109 atoms): 59 s on one H100."]}